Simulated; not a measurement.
{"formula": "VCoRhCu", "space_group": "F-43m", "property": "Bader charges", "method": {"name": "r²SCAN, with Bader's analysis of the density", "program": "our DFT code", "known_error": "In our tests on over 100 crystals, our DFT code's and VASP's mean charges of an element differed by 0.01 e in the median, and by about 0.3 e at most, in perchlorates, where our DFT code's match a calculation with all the electrons."}, "notes": ["A Bader charge is not an oxidation state: in a salt it's usually smaller, and in an alloy it also counts how the atoms share the space.", "Our own script averages the atoms' charges, and gives any maximum of the density on a bond between two like atoms of a non-metal or metalloid to those atoms.", "Electrons between the atoms, as in an electride, count as an atom's unless the density has a maximum there.", "The remaining notes are on the crystal's structure and ground state.", "r²SCAN puts the magnetic metals Cr, Fe and Co too low in energy beside many of their compounds, so one that has been made can seem unstable, most of all where that element is among its competing phases.", "r²SCAN can give a metal moments that are too large, or that the real one lacks, and can choose the wrong order."], "caution": "The crystal's structure or ground state is in some doubt; see the notes after the results.", "values": {"mean_charges_e": {"V": 1.17, "Co": -0.18, "Rh": -0.91, "Cu": -0.08}, "mean_basin_volumes_Å3": {"V": 9.4, "Co": 12.1, "Rh": 16.5, "Cu": 11.0}}, "structure": {"cell": {"a": 5.808}, "sites": [["V", "4a", 0, 0, 0], ["Co", "4c", 0.25, 0.25, 0.25], ["Rh", "4d", 0.75, 0.75, 0.75], ["Cu", "4b", 0.5, 0.5, 0.5]], "relaxed_in": "r²SCAN", "starting_structure": "a calculated one from the Alexandria database"}, "ground_state": {"method": "r²SCAN", "program": "our DFT code", "energy_above_hull_meV_per_atom": 92, "magnetic_order": "antiferromagnetic"}, "notes_on_the_results": {"notes": ["The remaining notes are on the crystal's structure and ground state.", "In its magnetic order, a distortion strains the crystal by up to 1.5%, which is averaged out in the structure that is given."]}, "run_times": {"this_property": ["Our DFT code, r²SCAN single point with Bader charges (16 atoms, 1,024 k-points, spin-polarised): 4.2 min on 16 vCPUs (Intel Xeon)."]}}